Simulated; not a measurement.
{"formula": "SrAg2Si2", "space_group": "P4/nmm", "property": "orbital make-up of the electronic states", "method": {"name": "r²SCAN, with Löwdin's projections of the states", "program": "our DFT code", "known_error": "In our tests on 61 crystals, our DFT code and VASP agreed within 0.05 eV on a centre and 1 point on a share nine times in ten, but another choice of orbitals often changes a share by 10 to 60% of itself, and typically moves a centre by 0.1 eV, or by 0.3 for an early metal's d and 0.7 for a metal's p."}, "notes": ["Our DFT code projects the states on free atoms' orbitals, made orthogonal by Löwdin's method, and our own script averages over energy, so counts and shares are approximate.", "A shell's centre is the mean energy of the middle 80% of its filled states, over all its element's atoms, and its marks are the means around their 10% and 90% points. Its count includes its share of the bonds, so a formally empty shell has one too.", "Energies are from the Fermi level, and states are counted down to −12 eV, or −17 for Si 3p. A shell may have gaps between its marks, so its centre is a mean and needn't be a level. Weight in a distant band can pull a mark far out, and the centre too.", "Densities of states are of both spins, and are converged to about 5%, except beside narrow peaks and in dips. Those at the Fermi level are averaged over about 0.1 eV, so beside a steep edge they take in its tail.", "The rest of the states lies in shells that aren't named, such as most elements' outer s, or in no orbital, as between the atoms. Most metals' empty p shells aren't projected on, so their neighbours' counts and shares take in part of that weight.", "The empty d shell of Sr is projected on for the shares, and not for the counts.", "The d shell of Sr is wide enough to take in part of the neighbours' states, so its weight at the Fermi level can be too high."], "caution": "The crystal's structure or ground state is in some doubt; see the notes after the results.", "values": {"filled_shells": {"Ag 4d": {"electrons_per_atom": 9.7, "centre_eV": -5.46, "lower_mark_eV": -6.4, "upper_mark_eV": -4.1}, "Si 3p": {"electrons_per_atom": 3.3, "centre_eV": -2.69, "lower_mark_eV": -6.3, "upper_mark_eV": -0.5}}, "states_at_the_fermi_level_per_eV_per_atom": 0.36, "mean_states_per_eV_per_atom_in_ranges_from_the_fermi_level": {"−1.5 to 0 eV": 0.47, "−0.3 to 0 eV": 0.43, "0 to 0.3 eV": 0.37, "0 to 1.5 eV": 0.29}, "shares_at_the_fermi_level_percent": {"Si 3p": 57, "Sr 4d": 18, "Ag 4d": 10, "the rest": 15}, "states_at_the_fermi_level_per_eV_per_atom_of_its_element": {"Sr 4d": 0.32, "Ag 4d": 0.092, "Si 3p": 0.52}}, "structure": {"origin_choice": 2, "cell": {"a": 4.359, "c": 10.757}, "sites": [["Sr", "2c", 0.25, 0.25, 0.2497], ["Ag", "2a", 0.75, 0.25, 0], ["Ag", "2c", 0.25, 0.25, 0.6313], ["Si", "2b", 0.75, 0.25, 0.5], ["Si", "2c", 0.25, 0.25, 0.8675]], "relaxed_in": "r²SCAN", "starting_structure": "a guess, made by putting other elements into a known structure and scaling its cell"}, "ground_state": {"method": "r²SCAN", "program": "our DFT code", "energy_above_hull_meV_per_atom": 144, "magnetic_order": "none"}, "notes_on_the_results": {"notes": ["Within 1.5 eV of the Fermi level the density of states, per eV and atom and averaged over about 0.1 eV, is highest (0.52) at −1.00 eV. Within 1.5 eV of the Fermi level it is lowest (0.19) at +1.05 eV.", "The remaining notes are on the crystal's structure and ground state.", "Another structure of this formula, a measured one (COD 7209362) in space group I4/mmm, lies 134 meV per atom below the crystal."]}, "run_times": {"this_property": ["Our DFT code, r²SCAN single point with density of states, 2 runs (10 atoms, 256 k-points, 1,350-point k-mesh for the density of states): 8 to 9 s each on 16 vCPUs (AMD EPYC).", "Of these, the runs added for the analysis of the shells (methods run: r²SCAN) used 2.4 vCPU-minutes.", "Of these, the runs added for the analysis of the Fermi level (methods run: r²SCAN) used 2.1 vCPU-minutes.", "A calculation may also rest on runs that weren't added for it."]}}